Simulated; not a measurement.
{"formula": "CaNb3O8", "space_group": "Cm", "property": "dielectric response", "method": {"name": "PBEsol+U (U = 3.5 eV on Nb) perturbation theory, at 0 K, in its magnetic order", "program": "dft", "known_error": "In our tests of PBEsol on magnetic insulators, nearly all with a U, the electronic permittivity was typically 17% above the measured one (17 crystals, whose mean errors ran from 5 to 40%), and the static one typically 15% off, mostly too high, and at worst by about 43% (19, many measured at room temperature), but no tested crystal had a moment on a 4d or 5d metal."}, "notes": ["HSE06, or a U, can also open a gap in a crystal that is really a metal, and an insulator's response then doesn't apply to it.", "The indices and the reflectance, at normal incidence, hold well below the gap and above the vibrations, and the polarisability is by Clausius and Mossotti's relation. A single permittivity is a mean over directions, and the single index and the reflectance follow from the mean electronic permittivity. The principal indices are listed lowest first, and the birefringence is their spread.", "Tensors have x along a and y in the plane of a and b, and a Born tensor is that of the atom at its site's listed position, with a row for each direction of the field. An element's sites are numbered in the structure's order.", "The listed frequencies are harmonic, at Γ and transverse, with each degenerate set given once. Stability away from Γ wasn't calculated.", "The static permittivity is for a cell that keeps its shape, so it leaves out any part from a piezoelectric strain.", "The remaining notes are on the crystal's structure and ground state.", "Without a U, r²SCAN can turn an insulating oxide or halide with moments into a metal.", "r²SCAN can give a metal moments that are too large, or that the real one lacks, and can choose the wrong order."], "caution": "Some of these results are doubtful; see the notes after them.", "values": {"static_permittivity": 45.6, "electronic_permittivity": 5.06, "ionic_permittivity": 40.5, "refractive_index": 2.25, "principal_refractive_indices": [2.165, 2.263, 2.315], "birefringence": 0.149, "reflectance_below_the_gap": 0.148, "electronic_polarisability_Å3_per_formula_unit": 23.6, "static_permittivity_tensor": [[13.4, 0, 1.5], [0, 104, 0], [1.5, 0, 19.4]], "electronic_permittivity_tensor": [[5.04, 0, 0.17], [0, 5.36, 0], [0.17, 0, 4.77]], "born_charges_e": [{"site": "Ca", "mean": 2.66, "tensor": [[2.89, 0, 0.14], [0, 2.08, 0], [0.28, 0, 3.0]]}, {"site": "Nb1", "mean": 5.63, "tensor": [[5.91, 0, 1.4], [0, 5.86, 0], [0.73, 0, 5.12]]}, {"site": "Nb2", "mean": 6.83, "tensor": [[5.03, 0, 0.63], [0, 8.58, 0], [0.31, 0, 6.88]]}, {"site": "Nb3", "mean": 5.15, "tensor": [[4.48, 0, -0.25], [0, 4.6, 0], [-0.08, 0, 6.38]]}, {"site": "O1", "mean": -1.93, "tensor": [[-1.03, 0, -0.57], [0, -1.02, 0], [-0.07, 0, -3.74]]}, {"site": "O2", "mean": -2.38, "tensor": [[-3.57, 0, -0.79], [0, -1.11, 0], [-0.96, 0, -2.48]]}, {"site": "O3", "mean": -2.12, "tensor": [[-3.16, 0, -0.66], [0, -0.85, 0], [-0.24, 0, -2.36]]}, {"site": "O4", "mean": -2.81, "tensor": [[-0.76, 0, -0.1], [0, -1.17, 0], [-0.54, 0, -6.5]]}, {"site": "O5", "mean": -2.54, "tensor": [[-2.83, 0, 0.55], [0, -2.12, 0], [0.83, 0, -2.69]]}, {"site": "O6", "mean": -2.72, "tensor": [[-3.11, 0, -0.23], [0, -4.25, 0], [-0.27, 0, -0.81]]}, {"site": "O7", "mean": -3.1, "tensor": [[-1.25, 0, -0.03], [0, -6.6, 0], [0.07, 0, -1.44]]}, {"site": "O8", "mean": -2.66, "tensor": [[-2.6, 0, -0.11], [0, -3.99, 0], [-0.06, 0, -1.37]]}], "infrared_active_frequencies_cm-1": [50, 110, 116, 137, 139, 145, 172, 196, 214, 233, 236, 252, 258, 270, 281, 307, 324, 346, 371, 391, 417, 424, 444, 465, 472, 483, 520, 544, 606, 681, 709, 791, 909], "permittivity_that_each_adds": [21.4, 7.53, 0.02, 0.09, 0.65, 0.15, 0.15, 0.74, 0.38, 1.19, 1.12, 0.16, 0.09, 0.69, 0.73, 0.42, 0.08, 0.04, 0.17, 0.43, 0.18, 1.31, 1.02, 0.03, 0.71, 0.14, 0.32, 0.07, 0.0, 0.1, 0.3, 0.06, 0.11], "other_optical_frequencies_cm-1": [], "highest_polar_longitudinal_frequency_cm-1": 970}, "structure": {"cell": {"a": 13.183, "b": 3.917, "c": 6.931, "beta": 105.27}, "sites": [["Ca", "2a", 0, 0, 0], ["Nb", "2a", 0.0973, 0, 0.5838], ["Nb", "2a", 0.2967, 0, 0.0075], ["Nb", "2a", 0.3896, 0, 0.5821], ["O", "2a", 0.0719, 0, 0.3218], ["O", "2a", 0.1514, 0, 0.914], ["O", "2a", 0.2503, 0, 0.6389], ["O", "2a", 0.3388, 0, 0.2988], ["O", "2a", 0.4255, 0, 0.9027], ["O", "2a", 0.5555, 0, 0.6101], ["O", "2a", 0.8161, 0, 0.0097], ["O", "2a", 0.937, 0, 0.62]], "relaxed_in": "r²SCAN", "starting_structure": "a calculated one from the Alexandria database"}, "ground_state": {"method": "r²SCAN", "program": "dft", "energy_above_hull_meV_per_atom": 97, "magnetic_order": "ferromagnetic", "kind_of_order_is_decided_in_this_method": false}, "notes_on_the_results": {"notes": ["For one entry of the Born tensor of the site O3, PBEsol+U, on its own structure, gives −3.16 e and HSE06 gives 0.98 e. So large a difference is rare in our runs, and either calculation's Born charges may be far off, as may any figure that rests on them.", "In r²SCAN the gap is under 0.3 eV, so the crystal was relaxed again in PBEsol+U, with a U of 3.5 eV on Nb. These results are for that crystal, and the structure that is given is the one from which it began. The new cell is 0.4% smaller, and its gap on the k-mesh is 1.21 eV.", "The least direct gap is only 1.42 eV in PBEsol+U, whose gaps are usually too narrow, so the electronic permittivity and the figures that grow with it may be too large. In our tests r²SCAN's ε∞ was 7% above measurement in GaAs, but 29% in Cu₂O, whose band edge has d states.", "Of the 40.5 that the ions add to the mean permittivity, 21.4 comes from the vibration at 50 cm⁻¹ (kinetic energy 95% Nb) and 7.53 from that at 110 cm⁻¹ (55% Nb, 30% O and 15% Ca). The polar vibrations' mean frequency, weighted by what each adds and taken over inverse squares, is 66 cm⁻¹.", "The lowest optical vibration's kinetic energy is 95% Nb, and the highest one's 90% O.", "The crystal has no gap in r²SCAN, and a separate run found one of 0.60 eV in HSE06.", "With so narrow a gap the electronic permittivity can be far off.", "The remaining notes are on the crystal's structure and ground state.", "The magnetic order is undecided, since the lowest states are too close to rank with confidence.", "The gap depends on the order: in r²SCAN and on the same k-points, another state, with opposed spins and no net moment, has a gap of 0.26 eV."]}, "run_times": {"this_property": ["PBEsol+U single point, 5 runs (12 atoms, spin-polarised): from 9 s (36 k-points, light settings) to 43 s (240 k-points) on 4 vCPUs (AMD EPYC), summing to 97 s.", "PBEsol+U search for the lowest filling of the orbitals, 2 runs (12 atoms, 16 k-points, spin-polarised, light settings): 7 to 29 s each on 4 vCPUs (AMD EPYC).", "PBEsol+U relaxation (12 atoms, 120 k-points, spin-polarised, 8 steps): 19 s on 16 vCPUs (AMD EPYC).", "PBEsol+U single point with band energies, 2 runs (12 atoms, 240 k-points, spin-polarised): 15 s (bands at 27 k-points) and 18 s (bands at 89 k-points) on 16 vCPUs (AMD EPYC).", "PBEsol+U DFPT Γ-point phonons, permittivity and Born charges with their ground state (12 atoms, 128 k-points, further k-points of its own for the field's response, spin-polarised): 94 s on 16 vCPUs (AMD EPYC).", "PBEsol+U DFPT Γ-point phonons with their ground state (12 atoms, 540 k-points, spin-polarised): 4.8 min on 16 vCPUs (AMD EPYC).", "Together these used 2.1 vCPU-hours."]}}